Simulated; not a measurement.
{"formula": "Ge3Se4", "space_group": "C2/m", "property": "Bader charges", "method": {"name": "r²SCAN, with Bader's analysis of the density", "program": "our DFT code", "known_error": "In our tests on over 100 crystals, our DFT code's and VASP's mean charges of an element differed by 0.01 e in the median, and by about 0.3 e at most, in perchlorates, where our DFT code's match a calculation with all the electrons."}, "notes": ["A Bader charge is not an oxidation state: in a salt it's usually smaller, and in an alloy it also counts how the atoms share the space.", "Our own script averages the atoms' charges, and gives any maximum of the density on a bond between two like atoms of a non-metal or metalloid to those atoms.", "Electrons between the atoms, as in an electride, count as an atom's unless the density has a maximum there."], "values": {"mean_charges_e": {"Ge": 0.79, "Se": -0.59}, "mean_basin_volumes_Å3": {"Ge": 16.2, "Se": 28.2}}, "structure": {"cell": {"a": 14.49, "b": 3.759, "c": 6.601, "beta": 116.31}, "sites": [["Ge", "2a", 0, 0, 0], ["Ge", "4i", 0.261, 0, 0.2813], ["Se", "4i", 0.126, 0, 0.4556], ["Se", "4i", 0.3742, 0, 0.0332]], "relaxed_in": "r²SCAN", "starting_structure": "a calculated one from the Alexandria database"}, "ground_state": {"method": "r²SCAN", "program": "our DFT code", "energy_above_hull_meV_per_atom": 133, "magnetic_order": "none"}, "run_times": {"this_property": ["Our DFT code, r²SCAN single point with Bader charges (7 atoms, 648 k-points): 10 s on 16 vCPUs (AMD EPYC)."]}}